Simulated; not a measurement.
{"formula": "KNaAmF6", "space_group": "P-1", "property": "refractive index and optical absorption", "method": {"name": "r²SCAN by independent particles, moved to HSE06's gap, without excitons, local fields, phonons or spin–orbit coupling", "program": "dft", "known_error": "We have no test on magnets, and in our tests on 54 other crystals with direct gaps over 1.2 eV, it missed the refractive index measured below the gap by 3% on average."}, "notes": ["Spin–orbit coupling, which is left out, splits a partly filled f shell, and may change the gap and this spectrum markedly.", "The onsets share the error of HSE06's gap. We have no test on such magnets, and in our tests on four magnetic dioxides of actinides HSE06 missed the measured gap by 0.3 eV on average.", "Coordinates of k are in the reciprocal axes of the conventional cell.", "The remaining notes are on the crystal's structure and ground state.", "Nearly all the compounds of Am from which the hull is built are copies of like elements' compounds, so a missing competing phase is likelier than usual.", "A partly filled 5f shell has several states in r²SCAN, and a calculation can end in one that is up to 0.1 eV per atom above the lowest, with another gap and another ranking of the magnetic orders. An order of the 5f electrons can distort a crystal far more here than it really does: in our tests it strained a cubic one by 3.5%. In our tests against measurement, r²SCAN bound trivalent americium too weakly, by about 0.8 eV for each Am atom, and tetravalent by 0.4. So it can make americium divalent where it really isn't.", "r²SCAN puts the filled 5f levels of americium too high and the empty ones too low, so the real gap may be much wider than r²SCAN's, as it was by 1.5 to 2 eV in our tests of three dioxides.", "r²SCAN can choose the wrong magnetic order, or give one to a crystal that really has none."], "caution": "Some of these results are doubtful; see the notes after them.", "values": {"refractive_index_at_long_wavelengths": 1.56, "electronic_permittivity": 2.44, "refractive_index_at_589_nm": 1.58, "refractive_index_at_589_nm_by_polarisation": {"at 5° from b": 1.56, "at 48° from c": 1.59, "at 42° from c": 1.61}, "birefringence_at_long_wavelengths": 0.042, "birefringence_at_589_nm": 0.048, "abbe_number": 28, "onset_of_direct_absorption_at_1_per_μm_eV": 3.24, "onset_above_band_gap_eV": 0.03, "onset_of_direct_absorption_at_10_per_μm_eV": 4.96, "direct_absorption_at_589_nm_per_μm": 0, "efficiency_of_an_ideal_solar_cell_0.5_μm_thick_by_direct_absorption_percent": 2.2}, "structure": {"cell": {"a": 6.134, "b": 6.2, "c": 7.707, "alpha": 89.42, "beta": 89.68, "gamma": 60.43}, "sites": [["K", "2i", 0.1705, 0.1595, 0.3892], ["Na", "2i", 0.4935, 0.5073, 0.7817], ["Am", "2i", 0.1617, 0.1773, 0.8788], ["F", "2i", 0.0857, 0.8236, 0.8982], ["F", "2i", 0.1225, 0.7636, 0.3173], ["F", "2i", 0.1822, 0.4301, 0.0978], ["F", "2i", 0.236, 0.3783, 0.673], ["F", "2i", 0.3911, 0.8854, 0.6889], ["F", "2i", 0.4372, 0.8697, 0.087]], "relaxed_in": "r²SCAN", "starting_structure": "a guess, made by putting other elements into another crystal's structure, with its cell estimated from like compounds, by learned potentials and a fit to DFT's volumes"}, "ground_state": {"method": "r²SCAN", "program": "dft", "energy_above_hull_meV_per_atom": 10, "magnetic_order": "ferromagnetic", "kind_of_order_is_decided_in_this_method": false}, "notes_on_the_results": {"notes": ["Every transition is moved up by 2.43 eV, which makes the least direct gap 3.23 eV, as in HSE06. That is also its band gap, to within 0.02 eV.", "The transition across r²SCAN's least direct gap, at a point near k = (0.44, 0.38, 0.33), is forbidden or nearly so: its Kane energy 2|p|²/m is under 0.01 eV. No transition at that point up to 3.0 eV higher has a mean Kane energy of 1 eV.", "Some polarisation reaches 1 per μm at 3.23 eV, and at 3.38 eV all of them do, a spread of 0.16 eV. The first polarisation lies at 38° from a and the last at 44° from b, 87° apart.", "Up to 10 eV, the mean ε₂, smoothed by 0.1 eV, has peaks of 0.30 at 3.5 eV, 1.2 at 5.1 eV, 0.63 at 6.4 eV and 1.1 at 7.8 eV.", "The shift exceeds the gap that it corrects, so the strength of the absorption near the edge is uncertain. Where that absorption is strong, the index is uncertain too, even at long wavelengths. In a magnet one shift for all transitions is crude, and those within an ion's own shell, which colour many such crystals, are missing. With Am, spin–orbit coupling could lower the edge by anything from almost nothing to about 1.2 eV, and no value from this spectrum is corrected for that. If p, d or f levels of Am form a band edge, spin–orbit coupling mixes them, which can brighten a weak or forbidden transition, though not one that parity forbids, and can shrink the spread between polarisations. r²SCAN misplaces the f levels of Am, so the transitions from or to them are unreliable.", "The remaining notes are on the crystal's structure and ground state.", "The crystal's relaxation began in space group P-3 with 18 atoms in the primitive cell, and didn't keep that symmetry.", "The ground state's moments on americium are the spins alone, without the orbital moments that spin–orbit coupling brings. The real moments on americium, and their order, may be quite different, or they may vanish.", "The magnetic order is undecided, since the lowest states are too close to rank with confidence."]}, "run_times": {"this_property": ["HSE06 single point with band energies, 2 runs (18 atoms, 48 k-points, bands at 5 k-points, spin-polarised): 4.9 to 13 min each on 16 vCPUs.", "PBEsol+U single point, 2 runs (18 atoms, 12 k-points, spin-polarised): 18 to 25 s each on 4 vCPUs (Intel Xeon).", "PBEsol+U search for the lowest filling of the orbitals (18 atoms, 12 k-points, spin-polarised, light settings): 61 s on 4 vCPUs (Intel Xeon).", "r²SCAN single point with independent-particle optics, 2 runs (18 atoms, 168 k-points, spin-polarised): 54 s (1 k-point for the optics, 48 empty bands) and 9.8 min (79 empty bands, k·p interpolation between the k-points) on 16 vCPUs.", "Together these used 7.8 vCPU-hours."]}}